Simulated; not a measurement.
{"formula": "BaCaSi", "space_group": "P4/nmm", "property": "electric field gradients and quadrupole couplings", "method": {"name": "r²SCAN", "program": "dft", "known_error": "In our tests on 74 crystals, 83 quadrupole couplings of various elements lay typically 10% from the measured ones, and within 25% four times in five, though small ones can be far off."}, "notes": ["The gradients are for atoms at rest. Vzz is the tensor's principal value of largest size. A coupling is the size of eQVzz/h, for the isotope's tabulated quadrupole moment Q (Stone, IAEA, INDC(NDS)-0833, 2021)."], "caution": "The crystal's structure or ground state is in some doubt; see the notes after the results.", "structure": {"origin_choice": 2, "cell": {"a": 5.058, "c": 7.921}, "sites": [["Ba", "2c", 0.25, 0.25, 0.3632], ["Ca", "2a", 0.75, 0.25, 0], ["Si", "2c", 0.25, 0.25, 0.7825]], "relaxed_in": "r²SCAN", "starting_structure": "a calculated one from the Alexandria database"}, "values": {"sites": {"Ba": {"Vzz_1e21_V_per_m2": 3.34, "asymmetry": 0.0, "Vzz_axis": "along c (towards a neighbouring Si)", "isotope": "137Ba", "quadrupole_coupling_size_MHz": 19.0, "highest_NQR_line_MHz": 9.52}, "Ca": {"Vzz_1e21_V_per_m2": 0.79, "asymmetry": 0.0, "isotope": "43Ca", "quadrupole_coupling_size_MHz": 0.782, "highest_NQR_line_MHz": 0.168}, "Si": {"Vzz_1e21_V_per_m2": 0.39, "asymmetry": 0.0}}}, "ground_state": {"method": "r²SCAN", "program": "dft", "energy_above_hull_meV_per_atom": 0, "magnetic_order": "none"}, "notes_on_the_results": {"notes": ["The remaining notes are on the crystal's structure and ground state.", "In r²SCAN, a gap as narrow as this crystal's is often half the real one, or less."]}, "run_times": {"this_property": ["r²SCAN single point with electric field gradients (6 atoms, 192 k-points): 8 s on 4 vCPUs (AMD EPYC)."]}}